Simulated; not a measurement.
{"formula": "MgMnAu2", "space_group": "P4/mmm", "property": "magnetic ground state among collinear orders", "method": {"name": "r²SCAN", "program": "dft", "known_error": "On metals of V to Ni other than oxides and halides in our tests, it told rightly whether a magnet has a net moment or is an antiferromagnet in 82 of 96, made strong magnets' net moments 14% too large on average, and gave moments to 13 of 22 that have no magnetic order. Its competing phases and elements may have used any of our builds. Put on one zero, their energies agreed within 0.13 meV per atom in nine of ten, but about one magnetic run in fifty ended in another state."}, "notes": ["The moments are spins alone, and a site's is that within a sphere whose radius is about 0.4 of its atom's shortest bond.", "The values with spin–orbit coupling rest on a further run, with no atom moved and the spins started along c. All the others leave it out.", "Plain r²SCAN's moments in the antiferromagnetic metals that we tested were about right where the measured ones are large, but 1 to 2 μB too high where those are about 2 μB or less. Plain r²SCAN also gives moments, small or large, to many metals that have no magnetic order."], "caution": "Some of these results are doubtful; see the notes after them.", "values": {"magnetic_order": "antiferromagnetic", "kind_of_order_is_decided_in_this_method": true, "net_moment_μB_per_formula_unit": 0.0, "site_moments_μB": {"Mn": [4.21, -4.21]}, "with_spin_orbit": {"sizes_of_spin_moments_μB": {"Mn": 4.2}}, "without_it_on_the_same_k_points": {"sizes_of_spin_moments_μB": {"Mn": 4.2}}, "list_of_orders": [{"order": "the ground state's order (spins opposed in none of the Mn–Mn pairs at 3.29 Å and all at 4.53 Å)", "energy_meV_per_magnetic_atom": -189}, {"order": "spins opposed in all of the Mn–Mn pairs at 3.29 Å and none at 4.53 Å", "energy_meV_per_magnetic_atom": -148}, {"order": "spins opposed in none of the Mn–Mn pairs at 3.29 Å and half at 4.53 Å", "energy_meV_per_magnetic_atom": -77}, {"order": "spins opposed in half of the Mn–Mn pairs at 3.29 Å and none at 4.53 Å", "energy_meV_per_magnetic_atom": -73}, {"order": "parallel spins", "energy_meV_per_magnetic_atom": 0}]}, "structure": {"cell": {"a": 4.502, "c": 3.328}, "sites": [["Mg", "1a", 0, 0, 0], ["Mn", "1c", 0.5, 0.5, 0], ["Au", "2e", 0, 0.5, 0.5]], "relaxed_in": "r²SCAN", "starting_structure": "a calculated one from the Alexandria database"}, "ground_state": {"method": "r²SCAN", "program": "dft", "energy_above_hull_meV_per_atom": 0}, "notes_on_the_results": {"notes": ["By their coarse meshes of k-points, the list's energies can be several meV off.", "Spins are parallel out to 3.33 Å, and opposed in all of the Mn–Mn pairs at 4.50 Å and in all at 5.60 Å. The spins form alternating (110) layers, 3.2 Å apart.", "This is the lowest state found from nine collinear starts. The list's distances and energies, per Mn, are from rougher runs with fewer k-points, on the structure relaxed from parallel spins. With the two compared states relaxed and with the full k-points, this state lies 182 meV per Mn below parallel spins. The list leaves out further states, from −33 up."]}}